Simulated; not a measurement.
{"formula": "Fe3IrSi4", "space_group": "R3", "property": "altermagnetism and spin splitting", "method": {"name": "r²SCAN", "program": "dft", "known_error": "Its classing of a given order agreed with a second analysis for all 137 antiferromagnets in our tests, so it is as sure as the calculated order and structure."}, "notes": ["The values leave out spin–orbit coupling.", "The remaining notes are on the crystal's structure and ground state.", "r²SCAN puts the magnetic metals Cr, Fe and Co too low in energy beside many of their compounds, so one that has been made can seem unstable, most of all where that element is among its competing phases.", "r²SCAN can give a metal moments that are too large, or that the real one lacks, and can choose the wrong order."], "caution": "The crystal's structure or ground state is in some doubt; see the notes after the results.", "values": {"is_altermagnet": false, "largest_spin_moment_within_a_sphere_μB": 1.62}, "structure": {"cell": {"a": 6.402, "c": 7.904}, "sites": [["Fe", "9b", 0.0174, 0.254, 0], ["Ir", "3a", 0, 0, 0.5156], ["Si", "3a", 0, 0, 0.2143], ["Si", "9b", 0.1056, 0.7024, 0.4375]], "relaxed_in": "r²SCAN", "starting_structure": "a calculated one from the Materials Project"}, "ground_state": {"method": "r²SCAN", "program": "dft", "energy_above_hull_meV_per_atom": 35, "magnetic_order": "antiferromagnetic", "kind_of_order_is_decided_in_this_method": false}, "notes_on_the_results": {"notes": ["In the calculated order, spins are opposed in 2/3 of the Fe–Fe pairs at 2.73 Å and in none at 2.81 Å. The real crystal's pattern can be another.", "It isn't an altermagnet, since a translation takes one spin's atoms to the other's, which makes the two spins' bands the same at every k-point. None of the orders that were searched is one.", "The remaining notes are on the crystal's structure and ground state.", "The magnetic order is undecided, since the lowest states are too close to rank with confidence.", "In its magnetic order, a distortion strains the crystal by up to 1.1% and shifts atoms by up to 0.04 Å, which is averaged out in the structure that is given."]}}